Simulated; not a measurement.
{"formula": "Rb2Ac2NpS6", "space_group": "C2/m", "property": "Bader charges", "method": {"name": "r²SCAN+rVV10, with Bader's analysis of the density", "program": "our DFT code", "known_error": "In our tests on over 100 crystals, our DFT code's and VASP's mean charges of an element differed by 0.01 e in the median, and by about 0.3 e at most, in perchlorates, where our DFT code's match a calculation with all the electrons."}, "notes": ["A Bader charge is not an oxidation state: in a salt it's usually smaller, and in an alloy it also counts how the atoms share the space.", "Our own script averages the atoms' charges, and gives any maximum of the density on a bond between two like atoms of a non-metal or metalloid to those atoms.", "The values leave out spin–orbit coupling.", "The remaining notes are on the crystal's structure and ground state.", "A partly filled 5f shell has several states in r²SCAN, and a calculation can end in one that is up to 0.1 eV per atom above the lowest, with another gap and another ranking of the magnetic orders.", "The ground state's moments on neptunium are the spins alone, without the orbital moments that spin–orbit coupling brings. The real moments on neptunium, and their order, may be quite different, or they may vanish.", "r²SCAN puts the filled 5f levels of neptunium too high and the empty ones too low, so the real gap may be much wider than r²SCAN's.", "With spin–orbit coupling a gap in r²SCAN+rVV10 is usually too narrow, so it needn't be nearer the real one than the gap without.", "r²SCAN+rVV10 can choose the wrong magnetic order, or give one to a crystal that really has none."], "caution": "The crystal's structure or ground state is in some doubt; see the notes after the results.", "values": {"mean_charges_e": {"Rb": 0.82, "Ac": 2.06, "Np": 2.07, "S": -1.31}, "mean_basin_volumes_Å3": {"Rb": 29.6, "Ac": 25.4, "Np": 19.5, "S": 36.4}}, "structure": {"cell": {"a": 7.511, "b": 12.801, "c": 8.065, "beta": 108.03}, "sites": [["Rb", "4g", 0, 0.1707, 0], ["Ac", "4h", 0, 0.335, 0.5], ["Np", "2c", 0, 0, 0.5], ["S", "4i", 0.2359, 0, 0.3049], ["S", "8j", 0.2182, 0.1558, 0.6942]], "relaxed_in": "r²SCAN+rVV10", "starting_structure": "a calculated one from the Alexandria database"}, "ground_state": {"method": "r²SCAN+rVV10", "program": "our DFT code", "energy_above_hull_meV_per_atom": 70, "magnetic_order": "ferromagnetic", "kind_of_order_is_decided_in_this_method": false}, "notes_on_the_results": {"notes": ["The basins leave out 6% of the cell, where the density is under 0.001 electrons per bohr³.", "The remaining notes are on the crystal's structure and ground state.", "The magnetic order is undecided, since the lowest states are too close to rank with confidence. The spins lie 7.4 Å or more apart and hardly couple, so they would be paramagnetic at all but the lowest temperatures.", "The gap depends on the order: in r²SCAN+rVV10 and on the same k-points, another state, with opposed spins and no net moment, has a gap that is 0.08 eV wider."]}, "run_times": {"this_property": ["Our DFT code, r²SCAN+rVV10 single point with Bader charges (11 atoms, 144 k-points, spin-polarised): 3.5 min on 16 vCPUs (Intel Xeon)."]}}